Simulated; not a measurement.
{"material": "amorphous SiO₂/largely crystalline HfO₂ with an oxide layer of 75% Ac and 25% Gd", "family": "dipole layers between amorphous silica and largely crystalline hafnia", "design": {"dopant": "Gd", "codopant": "Ac", "share": 75}, "added_cations_1e14_per_cm2": {"Ac": 5.44, "Gd": 1.81}, "method": "Learned potentials made this structure. NEP89 quenched the two films, and PET-MAD relaxed them, and then, with every mass set to 25 u, melted the middle of the stack at 5000 K, held it at 3200 K for 4.5 ps, cooled it to 1400 K in 9 ps and then to 100 K, and relaxed it. r²SCAN in VASP at 420 eV (PAW, Γ point, dipole correction) then relaxed it for up to 12 steps, towards 0.12 eV/Å. Atoms tagged 0 stayed where the potentials put them, and those tagged 2 moved as one body. A threshold shift is the vacuum step of a blank, which is the same stack with a layer of HfO₂, less this stack's. The learned potential is poor for open 4f shells, so it melted Y in place of Gd, and only the DFT relaxation tells the two apart. There Gd is trivalent, with its 4f electrons held in the core, so their levels are left out of the gap. Our DFT code has no PAW file of Eu, Gd or Yb with 4f in the core, so VASP calculated these cells. The undoped ones are our DFT code's.", "check_against_measurements": "This method missed its check: for six elements, differences between mean shifts were 0.32 V off, where 0.25 was allowed and predicting no change gives 0.44. That supports a large change's direction, and not its size. The other quantities are unchecked. No measured shift was compared for Ac. Measured with Gd alone, in other stacks: about −0.35 V from a cap of unknown dose, though +0.11 V without the gate's silicon overlayer (Caraveo-Frescas et al., Applied Physics Letters, 2012).", "limits": "There is no silicon channel, gate metal or fixed charge, and the layer was put at the interface by hand. The potentials have no explicit long-range electrostatics. PET-MAD's energies favour large dipoles more than r²SCAN's do, so it probably exaggerates differences between layers. The slab's free faces can set its gap. The melt's height is fixed by an assumed volume for each oxide, which the added thickness mostly repeats.", "note": "This is one small glass. Its step scatters from glass to glass by 0.6 to 1.2 V, depending on the layer, so only the mean of many is a prediction. A state's shares are of its weight inside VASP's PAW spheres, and another division would give other shares.", "zero_of_the_shifts": "The blank only adds HfO₂ to HfO₂, which should shift nothing, yet its vacuum step lies 0.26 ± 0.05 V from that of the stack with no layer, for an unknown cause. So the zero of these shifts is unsure by about that much, and those from the blank were mostly more negative than the measured ones.", "threshold_shift_of_all_cells_V": {"mean": -0.62, "standard_error": 0.065, "cells": 128, "mean_from_the_stack_with_no_layer": -0.355}, "r2SCAN": {"vacuum_step_hafnia_less_silica_eV": -1.063, "slab_gap_eV": 4.248, "highest_filled_state_shares": {"O": 0.91, "Si": 0.0, "Hf": 0.06, "Gd": 0.0, "Ac": 0.02}, "lowest_empty_state_shares": {"O": 0.16, "Si": 0.0, "Hf": 0.84, "Gd": 0.0, "Ac": 0.0}, "threshold_shift_V": -0.525, "largest_force_left_eV_per_angstrom": 0.195, "dopants": {"Ac": {"effective_coordination_number": 5.88, "oxygen_bond_angstrom": 2.551, "share_of_its_oxygens_on_Si": 0.31, "share_of_its_oxygens_on_Hf": 0.66}, "Gd": {"effective_coordination_number": 4.79, "oxygen_bond_angstrom": 2.237, "share_of_its_oxygens_on_Si": 0.7, "share_of_its_oxygens_on_Hf": 0.2}}, "Si_O_Si_bridges": 43, "oxygens_on_one_Si": 10, "O_O_bonds": 0}, "structure_from_the_learned_potentials": {"cell_angstrom": [10.5, 10.5, 30.0], "elements": "O Si O O Si O O O O O O O Si Si O O Si Si O O Si O O O O O O Si Si O Si Si O Si Si Si O Si O O O Si Si O O O O O Si Si O O Si Si O O O O O O Si O O O O Si O O O O Si O O O O Hf O O Hf O O O O O O O Hf O O O O O O Hf O O O O Hf O O O Hf Hf O O Hf Hf O O O O O O O O Hf O Hf O Hf Hf O Hf O Hf O Hf O Hf Hf O Hf O O Hf O Hf Hf O O Hf O Hf Gd O Gd O O O Ac Ac Ac Ac O O Ac O O O O O O Ac", "tags": "11101010001001110000010010011111101100010101111100010010000101001011001012222211221111222121212211221211112221111112122212222121211121212221121111111111111111111111", "positions_angstrom": [[2.119, 8.06, 10.323], [4.079, 8.352, 14.532], [10.413, 1.671, 11.265], [10.174, 3.996, 5.372], [6.145, 1.477, 11.368], [6.128, 1.006, 5.85], [5.244, 1.538, 10.032], [4.032, 7.667, 8.473], [0.287, 7.834, 7.688], [8.171, 8.088, 8.038], [5.8, 0.155, 12.32], [9.475, 1.37, 5.763], [5.433, 10.312, 6.744], [2.962, 4.232, 9.632], [0.244, 7.0, 11.646], [9.722, 8.698, 10.034], [9.619, 8.668, 8.438], [2.504, 10.096, 7.006], [2.319, 4.42, 5.751], [2.261, 8.677, 6.204], [0.765, 8.012, 6.144], [7.077, 6.844, 10.153], [1.303, 0.606, 6.633], [10.314, 9.224, 5.533], [1.601, 5.189, 14.362], [5.412, 8.695, 6.427], [7.575, 3.194, 5.674], [1.759, 6.694, 11.046], [4.172, 10.15, 12.033], [4.23, 4.27, 10.691], [9.916, 8.484, 11.617], [10.155, 0.762, 12.618], [10.02, 4.062, 10.03], [4.936, 7.294, 7.169], [5.044, 4.244, 12.105], [0.607, 3.1, 10.855], [6.409, 2.52, 7.976], [6.594, 1.3, 9.038], [6.242, 6.45, 7.616], [1.938, 2.97, 9.882], [8.523, 5.543, 8.596], [2.941, 5.643, 13.641], [10.264, 0.127, 6.417], [7.544, 1.292, 10.398], [2.743, 6.462, 12.29], [3.688, 9.063, 13.136], [8.575, 8.17, 12.461], [0.184, 9.748, 12.248], [9.132, 2.937, 6.081], [0.816, 5.0, 6.004], [6.099, 10.469, 8.227], [3.784, 6.657, 14.61], [6.217, 2.586, 6.351], [9.75, 4.507, 8.47], [2.01, 5.523, 9.977], [9.269, 3.171, 7.685], [0.504, 5.069, 7.602], [4.152, 6.164, 6.293], [0.719, 6.55, 5.44], [4.273, 9.402, 10.594], [3.755, 4.588, 6.523], [3.834, 4.274, 13.288], [2.544, 9.824, 8.598], [3.454, 4.271, 8.087], [3.36, 8.905, 15.824], [7.463, 6.754, 8.609], [8.671, 0.686, 13.271], [0.503, 1.323, 13.891], [3.888, 0.28, 6.603], [4.923, 3.544, 6.025], [3.314, 8.73, 9.483], [9.679, 10.195, 7.88], [1.171, 6.454, 19.425], [2.808, 2.435, 22.608], [0.082, 2.426, 22.802], [4.212, 7.676, 23.098], [2.84, 0.678, 24.559], [8.092, 0.678, 24.559], [2.858, 3.158, 17.062], [3.691, 7.636, 20.909], [0.076, 5.923, 22.807], [8.086, 4.177, 24.574], [1.539, 3.943, 20.366], [1.567, 0.763, 20.602], [6.7, 2.839, 18.988], [4.417, 9.26, 18.98], [9.459, 4.173, 23.098], [2.836, 4.175, 24.568], [0.401, 0.672, 24.618], [3.808, 5.91, 18.947], [2.799, 5.921, 22.611], [9.274, 1.985, 18.732], [8.049, 5.921, 22.612], [8.053, 6.187, 20.471], [8.058, 2.437, 22.612], [0.082, 9.421, 22.799], [0.016, 6.943, 16.491], [9.225, 7.785, 20.979], [1.55, 2.426, 24.19], [8.088, 7.674, 24.563], [8.714, 6.479, 18.558], [5.647, 7.681, 24.628], [5.249, 7.389, 19.285], [0.33, 0.526, 19.019], [5.663, 7.236, 17.387], [8.855, 4.226, 20.752], [4.212, 4.177, 23.098], [6.8, 2.429, 24.195], [5.328, 9.426, 22.806], [3.885, 2.394, 18.771], [9.368, 0.503, 20.815], [7.707, 9.254, 18.544], [6.65, 7.824, 20.682], [6.323, 5.557, 19.68], [10.077, 9.944, 17.372], [0.397, 7.674, 24.623], [5.157, 4.098, 18.977], [5.652, 0.677, 24.62], [9.464, 7.672, 23.095], [5.645, 4.177, 24.627], [7.903, 9.427, 20.551], [4.218, 0.679, 23.094], [2.836, 7.674, 24.565], [6.796, 5.926, 24.198], [5.333, 2.43, 22.805], [8.074, 2.212, 20.339], [5.325, 5.929, 22.812], [10.33, 5.372, 15.273], [2.806, 9.425, 22.61], [2.559, 5.722, 20.531], [9.0, 8.175, 17.366], [1.72, 4.769, 17.044], [1.548, 9.422, 24.19], [5.695, 8.28, 14.508], [8.058, 9.424, 22.611], [2.788, 2.35, 20.51], [0.394, 4.173, 24.624], [9.469, 0.674, 23.093], [6.798, 9.426, 24.192], [6.814, 0.606, 20.3], [1.605, 9.32, 19.0], [1.544, 5.921, 24.194], [4.095, 4.085, 20.889], [2.978, 9.585, 20.444], [7.41, 9.562, 14.095], [4.726, 4.144, 17.027], [2.343, 2.397, 13.411], [1.023, 3.796, 12.222], [1.324, 1.998, 18.062], [5.943, 2.856, 12.212], [10.371, 4.428, 18.606], [9.448, 1.429, 15.899], [8.268, 5.743, 11.801], [2.274, 7.407, 17.394], [2.909, 2.208, 15.442], [8.052, 8.076, 15.703], [5.916, 0.474, 17.954], [7.281, 0.482, 15.899], [3.309, 0.971, 12.178], [9.649, 3.821, 16.238], [8.714, 5.612, 14.208], [4.06, 0.714, 20.994], [6.031, 5.399, 12.587], [6.375, 6.162, 15.506]]}, "structure_after_r2SCAN": {"cell_angstrom": [10.5, 10.5, 30.0], "elements": "O Si O O Si O O O O O O O Si Si O O Si Si O O Si O O O O O O Si Si O Si Si O Si Si Si O Si O O O Si Si O O O O O Si Si O O Si Si O O O O O O Si O O O O Si O O O O Si O O O O Hf O O Hf O O O O O O O Hf O O O O O O Hf O O O O Hf O O O Hf Hf O O Hf Hf O O O O O O O O Hf O Hf O Hf Hf O Hf O Hf O Hf O Hf Hf O Hf O O Hf O Hf Hf O O Hf O Hf Gd O Gd O O O Ac Ac Ac Ac O O Ac O O O O O O Ac", "tags": "11101010001001110000010010011111101100010101111100010010000101001011001012222211221111222121212211221211112221111112122212222121211121212221121111111111111111111111", "positions_angstrom": [[2.215, 8.074, 10.371], [4.365, 8.283, 14.505], [10.56, 1.633, 11.21], [10.174, 3.996, 5.372], [6.274, 1.443, 11.372], [6.128, 1.006, 5.85], [5.301, 1.535, 10.072], [4.032, 7.667, 8.473], [0.287, 7.834, 7.688], [8.171, 8.088, 8.038], [5.953, 0.114, 12.289], [9.475, 1.37, 5.763], [5.433, 10.312, 6.744], [3.075, 4.234, 9.657], [0.37, 6.952, 11.63], [9.778, 8.633, 10.021], [9.619, 8.668, 8.438], [2.504, 10.096, 7.006], [2.319, 4.42, 5.751], [2.261, 8.677, 6.204], [0.765, 8.012, 6.144], [7.078, 6.845, 10.144], [1.303, 0.606, 6.633], [10.314, 9.224, 5.533], [1.869, 5.023, 14.358], [5.412, 8.695, 6.427], [7.575, 3.194, 5.674], [1.895, 6.686, 11.073], [4.348, 10.078, 12.011], [4.405, 4.27, 10.631], [10.055, 8.434, 11.596], [10.317, 0.707, 12.554], [10.094, 4.044, 9.998], [4.936, 7.294, 7.169], [5.228, 4.232, 12.048], [0.682, 3.106, 10.865], [6.409, 2.52, 7.976], [6.594, 1.3, 9.038], [6.242, 6.45, 7.616], [2.068, 2.98, 9.975], [8.523, 5.543, 8.596], [3.154, 5.593, 13.629], [10.264, 0.127, 6.417], [7.624, 1.293, 10.33], [2.876, 6.441, 12.311], [3.944, 8.947, 13.092], [8.74, 8.092, 12.447], [0.355, 9.696, 12.175], [9.132, 2.937, 6.081], [0.816, 5.0, 6.004], [6.099, 10.469, 8.227], [3.986, 6.6, 14.606], [6.217, 2.586, 6.351], [9.75, 4.507, 8.47], [2.134, 5.526, 9.994], [9.269, 3.171, 7.685], [0.504, 5.069, 7.602], [4.152, 6.164, 6.293], [0.719, 6.55, 5.44], [4.4, 9.392, 10.534], [3.755, 4.588, 6.523], [4.03, 4.251, 13.208], [2.544, 9.824, 8.598], [3.454, 4.271, 8.087], [3.702, 8.886, 15.802], [7.463, 6.754, 8.609], [8.836, 0.637, 13.172], [0.718, 1.227, 13.809], [3.888, 0.28, 6.603], [4.923, 3.544, 6.025], [3.363, 8.753, 9.486], [9.679, 10.195, 7.88], [1.724, 6.201, 19.378], [3.37, 2.133, 22.483], [0.644, 2.125, 22.677], [4.774, 7.374, 22.973], [3.402, 0.376, 24.434], [8.654, 0.376, 24.434], [3.403, 2.882, 16.941], [4.252, 7.338, 20.828], [0.638, 5.621, 22.682], [8.648, 3.875, 24.448], [2.122, 3.643, 20.239], [2.129, 0.518, 20.45], [7.211, 2.557, 18.965], [4.898, 8.954, 18.932], [10.021, 3.872, 22.973], [3.398, 3.873, 24.443], [0.963, 0.37, 24.492], [4.362, 5.607, 18.878], [3.361, 5.619, 22.486], [9.815, 1.718, 18.616], [8.611, 5.619, 22.487], [8.582, 5.903, 20.36], [8.62, 2.135, 22.487], [0.644, 9.119, 22.674], [0.406, 6.666, 16.385], [9.783, 7.484, 20.884], [2.112, 2.124, 24.065], [8.65, 7.372, 24.438], [9.224, 6.238, 18.477], [6.209, 7.379, 24.503], [5.775, 7.102, 19.214], [0.894, 0.254, 18.882], [5.999, 6.995, 17.292], [9.407, 3.934, 20.644], [4.774, 3.876, 22.972], [7.362, 2.127, 24.07], [5.89, 9.124, 22.681], [4.423, 2.128, 18.651], [9.945, 0.203, 20.696], [8.116, 8.903, 18.468], [7.212, 7.527, 20.598], [6.87, 5.287, 19.537], [10.508, 9.657, 17.327], [0.959, 7.373, 24.498], [5.697, 3.834, 18.867], [6.214, 0.376, 24.495], [10.026, 7.37, 22.97], [6.207, 3.875, 24.502], [8.484, 9.119, 20.435], [4.78, 0.377, 22.969], [3.398, 7.372, 24.44], [7.358, 5.624, 24.073], [5.895, 2.128, 22.68], [8.645, 1.927, 20.226], [5.887, 5.627, 22.686], [10.534, 5.236, 15.075], [3.368, 9.123, 22.484], [3.11, 5.426, 20.424], [9.427, 7.917, 17.255], [2.381, 4.514, 17.047], [2.11, 9.12, 24.065], [5.968, 8.142, 14.452], [8.62, 9.123, 22.486], [3.368, 2.069, 20.403], [0.956, 3.871, 24.499], [10.031, 0.372, 22.968], [7.36, 9.124, 24.067], [7.413, 0.305, 20.257], [2.122, 9.055, 18.91], [2.106, 5.619, 24.069], [4.674, 3.778, 20.798], [3.496, 9.298, 20.342], [7.702, 9.418, 14.111], [5.307, 3.858, 16.91], [2.53, 2.367, 13.336], [0.99, 3.829, 12.245], [1.854, 1.698, 17.863], [6.121, 2.844, 12.18], [10.934, 4.2, 18.464], [9.853, 1.256, 15.918], [8.429, 5.676, 11.676], [2.773, 7.159, 17.286], [3.364, 2.062, 15.252], [8.442, 7.835, 15.614], [6.367, 0.209, 17.974], [7.702, 0.269, 15.923], [3.451, 0.874, 12.143], [10.072, 3.693, 16.119], [8.872, 5.42, 14.082], [4.604, 0.411, 20.883], [6.205, 5.381, 12.547], [6.644, 5.912, 15.363]]}, "run_times": ["melt and quench of 2 cells with the learned potential PET-MAD, 64 runs (164 atoms): 2,941 to 5,178 s each on 4 vCPUs (AMD EPYC, Intel Xeon).", "r²SCAN relaxation in VASP, 128 runs (164 atoms): 1,108 to 4,688 s each on 16 vCPUs (AMD EPYC, Intel Xeon).", "HSE06 single point in VASP, 4 runs (164 atoms): 1,620 to 2,258 s each on 16 vCPUs (AMD EPYC, Intel Xeon)."]}